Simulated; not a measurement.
{"formula": "Cs2ZnSn3Se8", "space_group": "P2_12_12_1", "property": "the gap in a hybrid made for molecules, with unscreened exchange at long range", "method": {"name": "a long-range corrected hybrid, starting from the crystal as relaxed in r²SCAN+rVV10", "program": "dft", "settings": {"hybrid": "LC-wPBE"}, "run_in": "LC-ωPBE", "as_run": ["The DFT code calculated the crystal as relaxed in r²SCAN+rVV10, with no atom moved, in LC-ωPBE, which has no exact exchange at short range and 100% at long range, on PBE."], "in_general": "CAM-B3LYP (Yanai et al., 2004) and LC-ωPBE (Vydrov and Scuseria, 2006) lack a crystal's screening. Spin–orbit coupling and zero-point motion are left out. Allowing for those, in our tests CAM-B3LYP's gaps were 1 to 3 eV too wide in semiconductors and main-group oxides, and LC-ωPBE's 4 to 5, reaching 5 and 7 with partly filled d shells. CAM-B3LYP was within about 1 eV in alkali halides and alkaline-earth fluorides. The DFT code gives the levels and the moments. Our own scripts find the band edges, taking levels between the k-mesh's points from a like hybrid of shorter range."}, "notes": ["The DFT code calculated the crystal as relaxed in r²SCAN+rVV10, with no atom moved, in LC-ωPBE, which has no exact exchange at short range and 100% at long range, on PBE."], "structure": {"cell": {"a": 7.833, "b": 12.569, "c": 18.417}, "sites": [["Cs", "4a", 0.2215, 0.1821, 0.1565], ["Cs", "4a", 0.2492, 0.1228, 0.5523], ["Zn", "4a", 0.0129, 1.0004, 0.3454], ["Sn", "4a", 0.002, 0.4875, 0.651], ["Sn", "4a", 0.224, 0.429, 0.9853], ["Sn", "4a", 0.2419, 0.4444, 0.3201], ["Se", "4a", 0.0085, 0.121, 0.9564], ["Se", "4a", 0.012, 0.1213, 0.7421], ["Se", "4a", 0.0341, 0.8904, 0.2342], ["Se", "4a", 0.0405, 0.8777, 0.4496], ["Se", "4a", 0.232, 0.622, 0.1564], ["Se", "4a", 0.2292, 0.3577, 0.8545], ["Se", "4a", 0.2397, 0.6273, 0.9516], ["Se", "4a", 0.2469, 0.1319, 0.3507]], "relaxed_in": "r²SCAN+rVV10", "starting_structure": "a measured one from the Crystallography Open Database"}, "values": {"band_gap_by_LC-ωPBE_in_eV": 6.57}, "notes_on_the_results": {"notes": ["Band gap (LC-ωPBE): 6.57 eV, direct, at Γ. r²SCAN+rVV10's own gap is 1.51 eV, and direct."]}, "run_times": {"this_calculation": ["LC-ωPBE single point (56 atoms, 4 k-points): 23 min on 32 vCPUs (Intel Xeon)."]}}